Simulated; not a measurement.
{"formula": "Zr3TiO", "space_group": "Pm-3m", "property": "Bader charges", "method": {"name": "r²SCAN, with Bader's analysis of the density", "program": "our DFT code", "known_error": "In our tests on over 100 crystals, our DFT code's and VASP's mean charges of an element differed by 0.01 e in the median, and by about 0.3 e at most, in perchlorates, where our DFT code's match a calculation with all the electrons."}, "notes": ["A Bader charge is not an oxidation state: in a salt it's usually smaller, and in an alloy it also counts how the atoms share the space.", "Our own script averages the atoms' charges, and gives any maximum of the density on a bond between two like atoms of a non-metal or metalloid to those atoms.", "Electrons between the atoms, as in an electride, count as an atom's unless the density has a maximum there."], "structure": {"cell": {"a": 4.476}, "sites": [["Zr", "3c", 0, 0.5, 0.5], ["Ti", "1a", 0, 0, 0], ["O", "1b", 0.5, 0.5, 0.5]], "relaxed_in": "r²SCAN", "starting_structure": "a calculated one from the Alexandria database"}, "values": {"mean_charges_e": {"Zr": 0.5, "Ti": 0.06, "O": -1.57}, "mean_basin_volumes_Å3": {"Zr": 20.2, "Ti": 18.9, "O": 10.1}}, "ground_state": {"method": "r²SCAN", "program": "our DFT code", "energy_above_hull_meV_per_atom": 77, "magnetic_order": "none"}, "run_times": {"this_property": ["Our DFT code, r²SCAN single point with Bader charges (5 atoms, 11×11×11 k-mesh): 13 s on 4 vCPUs (AMD EPYC)."]}}